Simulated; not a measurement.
{"formula": "Cs", "space_group": "Fm-3m", "property": "sound speeds, the Debye temperature, and rough estimates of the thermal conductivity", "method": {"name": "Christoffel's equation for sound, starting from the crystal as relaxed in PBE+D3", "program": "dft", "in_general": "The elastic constants, from strained cells in the ground state's own method, give the speeds and the Debye temperature. Cahill's model gives the conductivity of a glass, and Slack's formula a rough one for the crystal, with no scattering calculated and the anharmonicity guessed from Poisson's ratio. In our test on 51 measured crystals, with r²SCAN's elastic constants, Slack's was typically off by a factor of 2.6, either way. The ground state's own program gives the stresses. Our own scripts fit the elastic constants to them, and apply the published formulas."}, "caution": "Some of these results are doubtful; see the notes after them.", "structure": {"cell": {"a": 7.619}, "sites": [["Cs", "4a", 0, 0, 0]], "relaxed_in": "PBE+D3", "starting_structure": "a calculated one from the Materials Project"}, "values": {"longitudinal_sound_speed_of_a_polycrystal_in_km/s": null, "shear_sound_speed_of_a_polycrystal_in_km/s": null, "Debye_mean_of_the_sound_speeds_in_km/s": null, "highest_sound_speed_in_any_direction_in_km/s": null, "lowest_sound_speed_in_any_direction_in_km/s": null, "acoustic_impedance_of_a_polycrystal_in_MRayl": null, "Debye_temperature_from_the_elastic_constants_in_K": null, "least_lattice_thermal_conductivity_at_300_K_by_Cahill's_model_in_W/(m_K)": null, "lattice_thermal_conductivity_at_300_K_by_Slack's_formula_in_W/(m_K)": null}, "notes_on_the_results": {"notes": ["Sound, from the elastic constants by the DFT code's PBE+D3: there are no speeds to give.", "Elastic constants in GPa (atoms relaxed under strains of about 2%): C₁₁ = 2.5, C₁₂ = 2.0, C₄₄ = 1.5.", "Hill's mean would give a bulk modulus of 2.2 GPa and a shear modulus of 0.7 GPa. Those may be far off, and don't count as results, since a strain in the proportions ε₁ = ε₂ = −0.5, ε₃ = 1 costs too little to tell whether the crystal is mechanically stable."]}, "run_times": {"this_calculation": ["PBE+D3 relaxation in a fixed cell for the elastic constants, 2 runs (1 atom, 15×15×15 k-mesh, 1 step): 6 s each on 4 vCPUs (AMD EPYC)."]}}